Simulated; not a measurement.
{"subject": "A step of wet etching: the Si–N bond of Si(NH₂)₃–NH₂, attacked in water by water, helped by NH₄⁺, with 3 further water molecules", "context": "The cluster is a free molecule that stands for one site of silicon nitride, with no lattice to hold it. The etchant is met in ammonium salts. Clusters and etchants are crossed systematically, so this needn't be a workable etch, and one step's rate isn't a film's etch rate.", "cluster_smiles": "N[Si:1](N)(N)[NH2:2]", "etchant_smiles": "[OH2:3].[NH4+]", "numbered_atoms": "1 is the centre, 2 leaves it, and 3 or an atom like it attacks. Protons on N, O, S and halogens are free to move, so the names are of the starting forms.", "total_charge": 1, "method": {"search": "A learned potential (OrbMol-v2), with a correction for the solvent that we fitted to DFT, searched at random for the complexes, intermediates and saddles, with protons passing directly or by way of the other molecules. It kept only paths on which the named etchant breaks the named bond, though a water may bind the centre too, and which leave the cluster's other bonds whole. So an attack by another of the molecules, on another bond or on a capping group may be faster. Most of that search ran on a quicker network that we taught to copy the potential, which then refined the lowest. All structures are closed shells, so no path by way of radicals, or of the solid's own electrons and holes, was searched.", "structures_and_vibrations": "B3LYP-D4 in PySCF, in a C-PCM continuum of water with SMD's radii (but at least 2 Å for metals), then converged the lowest candidates, followed each saddle downhill to both its ends by relaxations in short steps, and gave the vibrations, by differences of its forces. Its basis is def2-SVP on H to F, and def2-TZVP on heavier atoms without the main groups' f functions, with diffuse functions on N, chalcogens and halogens. Every structure, vibration and energy here is from DFT or beyond. ", "energies": "Final energies are single points by PySCF, in the def2-TZVPD basis with density fitting, in SMD's continuum of water at 25 °C, with SMD18's radii for Br and I and at least 2 Å for each metal. Elements past Kr have def2's scalar-relativistic core potentials, and there is no other relativity, no spin–orbit coupling and no counterpoise correction. The second continuum is C-PCM, with 1.2 times the van der Waals radii (1.32 Å for H, and at least 2.4 Å for metals) and no surface tensions. The values in a vacuum are on the same structures. There most ions with two or more negative charges don't bind their last electrons, which only the basis holds in. CCSD(T) is a composite estimate of its basis limit in a vacuum, with ωB97M-V's solvation energy added: Hartree–Fock in quadruple zeta, MP2's correlation extrapolated from triple and quadruple zeta (both by PySCF), and Psi4's DLPNO-CCSD(T) less its local MP2 in triple zeta, with its normal cut-offs, but for a tight one on pairs and looser ones on triples. The bases are jun-cc-pV(n+d)Z for H, B to F and Al to Cl, cc-pwCVnZ for the d block, and aug-cc-pwCVnZ less its highest diffuse shell for the heavier p block, with core potentials from Cu on. The d block's outer cores and the heavier p block's d shells are correlated, and other cores are frozen. On 14 small reactions of ours, the local approximation was 0.014 eV (0.6% of their mean size) from canonical CCSD(T) on average, and at most 0.04 eV (3%), and bound every complex a little too weakly.", "charges_and_bond_orders": "Charges, Wiberg's bond orders (both in intrinsic atomic orbitals) and frontier levels are ωB97M-V's in SMD. Atoms are numbered by their lines in that point's own structure, and angles are in degrees.", "free_energies": "A free energy adds to each method's energy the zero-point and thermal terms of a rigid rotor and harmonic oscillator, with Grimme's free-rotor entropy for soft modes, at 1 mol/L. Each state is the lowest arrangement that was found for it, with no symmetry number or entropy of conformers, so values are for one bond. Changes of conformer and of hydrogen bonds, the moves of protons away from an intermediate's centre or within the reactants' and products' complexes, and a metal's uptake of water are all taken to be fast.", "barriers_and_rates": "The barrier is the largest rise in free energy along the path, from the separate reactants, their complex, or any intermediate that is reached before that rise's top. B3LYP-D4, with estimated thermal terms, judges which minima off the path are so reached. But where such a minimum seemed deep enough to raise the barrier, and its way in lay within about 30 kJ/mol of that top, ωB97M-V at 25 °C settles it for all methods. Every method's barrier is along the path that is lowest by ωB97M-V, which needn't be its own lowest. Rates are Eyring's, with no tunnelling or recrossing. The continuum is that of pure water at 25 °C at every temperature, which is a rough stand-in for a hot or concentrated bath, and its own entropy is counted in the energy. Bringing molecules together costs a gas's entropy here, so a barrier from the separate reactants probably grows too fast with temperature, by roughly 15 kJ/mol in 100 K, and these rates give no reliable activation energy."}, "known_errors": "These calculations missed their check against measurements, in every method. On 31 measured rates of molecules in water, ωB97M-V's barriers are 13 kJ/mol (17%) off on average, which is over a hundredfold in rate. It orders 49 of 53 clearly different pairs of molecules' rates rightly, but its differences are about as far off as the measured ones are large. Against 19 etch rates of Si, Ge and their compounds, each taken as one site's barrier, it's 27 kJ/mol (30%) off, and orders only 16 of 21 clear pairs rightly, so it doesn't predict selectivities. Its 22 activation energies are 30 kJ/mol (51%) too low on average. No molecule tested an oxidation, fluoride's attack on Si, or any bond of Si or Ge but Si–O, and nothing tested HfO₂, ZrO₂, a low-k film or any III–V compound but AlN. For Si–N bonds, ωB97M-V's barriers are 38 kJ/mol (40%) too low on average against six etch rates of silicon nitride, and they wrongly make it faster than silica in dilute HF. Water's own path also runs in such a bath, so a barrier above water's doesn't mean that this etchant slows the step. In our own tests, three new searches in place of the one, with an earlier and less thorough way of following them up, moved 102 barriers by 4 kJ/mol (6%) on average, 13 of them by over 10, and by at most 26. Converging and vibrating the structures again in a triple-zeta basis on every atom moved 21 smaller cases' barriers by 1.2 kJ/mol (1.4%) on average, and by at most 4. The forces leave out the grid's response. Adding it, on a finer grid, moved 34 structures' free energies by 0.3 kJ/mol on average (0.4% of a typical barrier), and by at most 3.", "separate_reactants": {"about": "The zero of every level is the cluster alone at 1 mol/L, and the etchant together with its waters at 1 mol/L, each in the continuum. The etchant's waters are arranged as in a further search, for forms with fewer hydrogen bonds, whose softer vibrations lower the free energy. ", "cluster": {"centre": "Si2", "centre's_charge": 1.73, "centre's_neighbours": [{"atoms": "Si2–N5", "group": "NH₂, which leaves", "length_ang": 1.724, "bond_order": 0.8, "charge": -1.06, "hydrogen_bonds_accepted": 0}, {"atoms": "Si2–N1", "group": "NH₂", "length_ang": 1.724, "bond_order": 0.8, "charge": -1.06, "hydrogen_bonds_accepted": 0, "angle_from_the_leaving_atom": 103}, {"atoms": "Si2–N3", "group": "NH₂", "length_ang": 1.724, "bond_order": 0.8, "charge": -1.06, "hydrogen_bonds_accepted": 0, "angle_from_the_leaving_atom": 103}, {"atoms": "Si2–N4", "group": "NH₂", "length_ang": 1.724, "bond_order": 0.8, "charge": -1.06, "hydrogen_bonds_accepted": 0, "angle_from_the_leaving_atom": 123}], "highest_filled_eV": -9.204, "lowest_empty_eV": 0.841}, "etchant_with_its_waters": {"molecules": "NH₄⁺ + 4 H₂O", "highest_filled_eV": -11.827, "imaginary_modes_counted_as_real_per_cm": ["42i", "26i", "24i"]}}, "mechanism": "associative: the centre takes a new group, and the bond breaks afterwards", "lowest_path_found": [{"point": "the reactants' complex", "molecules": "SiH₈N₄ + NH₄⁺ + 4 H₂O", "free_energy_at_25_C_kJ_per_mol": {"ωB97M-V": 15.9, "PBE0-D3(BJ)": 0.1, "r²SCAN-D4": -0.1, "LC-ωPBE-D3(BJ)": 11.5, "ωB97M-V in C-PCM": 19.2}, "energy_without_thermal_terms_by_ωB97M-V_kJ_per_mol": -68.6, "centre": "Si2", "centre's_charge": 1.75, "centre's_neighbours": [{"atoms": "Si2–N5", "group": "NH₂, which leaves", "length_ang": 1.736, "bond_order": 0.76, "charge": -1.03, "hydrogen_bonds_accepted": 1}, {"atoms": "Si2–N1", "group": "NH₂", "length_ang": 1.709, "bond_order": 0.83, "charge": -1.05, "hydrogen_bonds_accepted": 0, "angle_from_the_leaving_atom": 118}, {"atoms": "Si2–N3", "group": "NH₂", "length_ang": 1.733, "bond_order": 0.78, "charge": -1.01, "hydrogen_bonds_accepted": 1, "angle_from_the_leaving_atom": 105}, {"atoms": "Si2–N4", "group": "NH₂", "length_ang": 1.734, "bond_order": 0.78, "charge": -1.01, "hydrogen_bonds_accepted": 1, "angle_from_the_leaving_atom": 104}]}, {"point": "saddle 1", "what": "Between the two ends of its descents, Si2–O8 forms and H26 moves from O8 to N7.", "unstable_mode_per_cm": "83i", "that_mode_mostly_changes": ["Si2–O8"], "free_energy_at_25_C_kJ_per_mol": {"ωB97M-V": 49.8, "PBE0-D3(BJ)": 41.6, "r²SCAN-D4": 36.0, "LC-ωPBE-D3(BJ)": 50.1, "ωB97M-V in C-PCM": 57.8}, "energy_without_thermal_terms_by_ωB97M-V_kJ_per_mol": -41.2, "centre": "Si2", "centre's_charge": 1.75, "centre's_neighbours": [{"atoms": "Si2–N5", "group": "NH₃, which leaves", "length_ang": 1.887, "bond_order": 0.51, "charge": -0.78, "hydrogen_bonds_accepted": 0}, {"atoms": "Si2–N1", "group": "NH₂", "length_ang": 1.721, "bond_order": 0.81, "charge": -1.01, "hydrogen_bonds_accepted": 1, "angle_from_the_leaving_atom": 95}, {"atoms": "Si2–N3", "group": "NH₂", "length_ang": 1.723, "bond_order": 0.81, "charge": -1.0, "hydrogen_bonds_accepted": 1, "angle_from_the_leaving_atom": 96}, {"atoms": "Si2–N4", "group": "NH₂", "length_ang": 1.703, "bond_order": 0.84, "charge": -1.05, "hydrogen_bonds_accepted": 0, "angle_from_the_leaving_atom": 103}, {"atoms": "Si2–O8", "group": "OH₂", "length_ang": 2.467, "bond_order": 0.15, "charge": -0.78, "hydrogen_bonds_accepted": 0, "angle_from_the_leaving_atom": 169}]}, {"point": "intermediate 1", "what": "an adduct", "molecules": "SiH₁₀N₄O + NH₄⁺ + 3 H₂O", "free_energy_at_25_C_kJ_per_mol": {"ωB97M-V": 2.1, "PBE0-D3(BJ)": -9.6, "r²SCAN-D4": -17.3, "LC-ωPBE-D3(BJ)": -0.6, "ωB97M-V in C-PCM": 5.3}, "energy_without_thermal_terms_by_ωB97M-V_kJ_per_mol": -102.9, "note": "It's the same molecule as intermediate 3, but for its conformer and any protons away from the centre, with a like group named as the one that leaves. So no saddle need be crossed between them.", "centre": "Si2", "centre's_charge": 1.73, "centre's_neighbours": [{"atoms": "Si2–N5", "group": "NH₃, which leaves", "length_ang": 2.077, "bond_order": 0.37, "charge": -0.77, "hydrogen_bonds_accepted": 0}, {"atoms": "Si2–N1", "group": "NH₂", "length_ang": 1.766, "bond_order": 0.72, "charge": -1.0, "hydrogen_bonds_accepted": 1, "angle_from_the_leaving_atom": 85}, {"atoms": "Si2–N3", "group": "NH₂", "length_ang": 1.769, "bond_order": 0.71, "charge": -1.0, "hydrogen_bonds_accepted": 1, "angle_from_the_leaving_atom": 86}, {"atoms": "Si2–N4", "group": "NH₂", "length_ang": 1.73, "bond_order": 0.81, "charge": -1.05, "hydrogen_bonds_accepted": 0, "angle_from_the_leaving_atom": 87}, {"atoms": "Si2–O8", "group": "OH", "length_ang": 1.758, "bond_order": 0.57, "charge": -0.91, "hydrogen_bonds_accepted": 1, "angle_from_the_leaving_atom": 176}]}, {"point": "saddle 2", "what": "Between the two ends of its descents, Si2–N5 breaks.", "unstable_mode_per_cm": "82i", "that_mode_mostly_changes": ["Si2–N5"], "free_energy_at_25_C_kJ_per_mol": {"ωB97M-V": 6.5, "PBE0-D3(BJ)": -1.8, "r²SCAN-D4": -8.9, "LC-ωPBE-D3(BJ)": 9.2, "ωB97M-V in C-PCM": 6.6}, "energy_without_thermal_terms_by_ωB97M-V_kJ_per_mol": -81.6, "centre": "Si2", "centre's_charge": 1.79, "centre's_neighbours": [{"atoms": "Si2–N5", "group": "NH₃, which leaves", "length_ang": 2.859, "bond_order": 0.1, "charge": -0.85, "hydrogen_bonds_accepted": 0}, {"atoms": "Si2–N1", "group": "NH₂", "length_ang": 1.743, "bond_order": 0.74, "charge": -1.0, "hydrogen_bonds_accepted": 1, "angle_from_the_leaving_atom": 77}, {"atoms": "Si2–N3", "group": "NH₂", "length_ang": 1.743, "bond_order": 0.74, "charge": -1.01, "hydrogen_bonds_accepted": 1, "angle_from_the_leaving_atom": 78}, {"atoms": "Si2–N4", "group": "NH₂", "length_ang": 1.714, "bond_order": 0.82, "charge": -1.05, "hydrogen_bonds_accepted": 0, "angle_from_the_leaving_atom": 78}, {"atoms": "Si2–O6", "group": "OH", "length_ang": 1.682, "bond_order": 0.69, "charge": -0.89, "hydrogen_bonds_accepted": 1, "angle_from_the_leaving_atom": 176}]}, {"point": "the products' complex", "molecules": "SiH₁₀N₃O₂⁺ + 2 NH₃ + 2 H₂O", "free_energy_at_25_C_kJ_per_mol": {"ωB97M-V": -82.8, "PBE0-D3(BJ)": -90.3, "r²SCAN-D4": -103.9, "LC-ωPBE-D3(BJ)": -88.4, "ωB97M-V in C-PCM": -73.3}, "energy_without_thermal_terms_by_ωB97M-V_kJ_per_mol": -170.0, "centre": "Si2", "centre's_charge": 1.78, "centre's_neighbours": [{"atoms": "Si2–N5", "group": "NH₃, which leaves", "length_ang": 3.877, "bond_order": 0, "charge": -0.82, "hydrogen_bonds_accepted": 1}, {"atoms": "Si2–N1", "group": "NH₃", "length_ang": 1.979, "bond_order": 0.43, "charge": -0.76, "hydrogen_bonds_accepted": 0}, {"atoms": "Si2–N3", "group": "NH₃", "length_ang": 1.975, "bond_order": 0.43, "charge": -0.76, "hydrogen_bonds_accepted": 0}, {"atoms": "Si2–N4", "group": "NH₂", "length_ang": 1.739, "bond_order": 0.76, "charge": -1.02, "hydrogen_bonds_accepted": 1}, {"atoms": "Si2–O8", "group": "OH", "length_ang": 1.654, "bond_order": 0.74, "charge": -0.92, "hydrogen_bonds_accepted": 1}, {"atoms": "Si2–O10", "group": "OH", "length_ang": 1.647, "bond_order": 0.76, "charge": -0.95, "hydrogen_bonds_accepted": 0}], "imaginary_modes_counted_as_real_per_cm": ["55i", "13i"]}], "barrier": {"at_25_C_kJ_per_mol": {"ωB97M-V": 49.8, "PBE0-D3(BJ)": 41.6, "r²SCAN-D4": 36.1, "LC-ωPBE-D3(BJ)": 50.1, "ωB97M-V in C-PCM": 57.8}, "range_over_the_methods_kJ_per_mol": 21.7, "that_range_as_percent_of_ωB97M-V's_barrier": 44, "by_ωB97M-V_it_runs": "from the separate reactants to saddle 1", "its_parts_by_ωB97M-V_kJ_per_mol": {"energy_in_a_vacuum": -39.0, "the_continuum": -2.2, "zero_point_energy": 24.5, "thermal_enthalpy": -12.5, "minus_T_times_entropy": 79.0}, "the_same_rise_by_the_structures'_B3LYP-D4_kJ_per_mol": 51.3}, "rates": [{"celsius": 25, "barrier_by_ωB97M-V_kJ_per_mol": 49.8, "log10_of_the_rate_per_second_with_1_mol_per_L_of_etchant": {"ωB97M-V": 4.1, "PBE0-D3(BJ)": 5.5, "r²SCAN-D4": 6.5, "LC-ωPBE-D3(BJ)": 4.0, "ωB97M-V in C-PCM": 2.7}, "log10_of_the_dilute_rate_constant_from_the_separate_reactants_by_ωB97M-V_L_per_mol_s": 4.1}, {"celsius": 80, "barrier_by_ωB97M-V_kJ_per_mol": 63.7, "log10_of_the_rate_per_second_with_1_mol_per_L_of_etchant": {"ωB97M-V": 3.4, "PBE0-D3(BJ)": 4.7, "r²SCAN-D4": 5.5, "LC-ωPBE-D3(BJ)": 3.4, "ωB97M-V in C-PCM": 2.3}}], "another_path": {"mechanism": "associative: the centre takes a new group, and the bond breaks afterwards", "points": ["the reactants' complex", {"point": "saddle 3", "what": "Between the two ends of its descents, Si2–O10 forms.", "unstable_mode_per_cm": "69i", "that_mode_mostly_changes": ["Si2–O10"], "free_energy_at_25_C_kJ_per_mol": {"ωB97M-V": 54.5, "PBE0-D3(BJ)": 44.6, "r²SCAN-D4": 39.7, "LC-ωPBE-D3(BJ)": 55.0, "ωB97M-V in C-PCM": 60.7}, "energy_without_thermal_terms_by_ωB97M-V_kJ_per_mol": -34.5, "centre": "Si2", "centre's_charge": 1.75, "centre's_neighbours": [{"atoms": "Si2–N5", "group": "NH₂, which leaves", "length_ang": 1.726, "bond_order": 0.8, "charge": -1.01, "hydrogen_bonds_accepted": 1}, {"atoms": "Si2–N1", "group": "NH₃", "length_ang": 1.848, "bond_order": 0.57, "charge": -0.8, "hydrogen_bonds_accepted": 0, "angle_from_the_leaving_atom": 99}, {"atoms": "Si2–N3", "group": "NH₂", "length_ang": 1.707, "bond_order": 0.85, "charge": -1.04, "hydrogen_bonds_accepted": 0, "angle_from_the_leaving_atom": 118}, {"atoms": "Si2–N4", "group": "NH₂", "length_ang": 1.734, "bond_order": 0.77, "charge": -1.01, "hydrogen_bonds_accepted": 1, "angle_from_the_leaving_atom": 113}, {"atoms": "Si2–O10", "group": "OH₂", "length_ang": 2.582, "bond_order": 0.13, "charge": -0.78, "hydrogen_bonds_accepted": 0, "angle_from_the_leaving_atom": 83}]}, {"point": "intermediate 2", "what": "an adduct", "molecules": "SiH₁₁N₄O⁺ + NH₃ + 3 H₂O", "free_energy_at_25_C_kJ_per_mol": {"ωB97M-V": 34.8, "PBE0-D3(BJ)": 23.2, "r²SCAN-D4": 14.7, "LC-ωPBE-D3(BJ)": 31.0, "ωB97M-V in C-PCM": 42.7}, "energy_without_thermal_terms_by_ωB97M-V_kJ_per_mol": -55.6, "centre": "Si2", "centre's_charge": 1.72, "centre's_neighbours": [{"atoms": "Si2–N5", "group": "NH₂, which leaves", "length_ang": 1.748, "bond_order": 0.75, "charge": -1.01, "hydrogen_bonds_accepted": 1}, {"atoms": "Si2–N1", "group": "NH₃", "length_ang": 1.976, "bond_order": 0.44, "charge": -0.76, "hydrogen_bonds_accepted": 0, "angle_from_the_leaving_atom": 89}, {"atoms": "Si2–N3", "group": "NH₂", "length_ang": 1.715, "bond_order": 0.83, "charge": -1.04, "hydrogen_bonds_accepted": 0, "angle_from_the_leaving_atom": 123}, {"atoms": "Si2–N4", "group": "NH₂", "length_ang": 1.755, "bond_order": 0.73, "charge": -1.0, "hydrogen_bonds_accepted": 1, "angle_from_the_leaving_atom": 116}, {"atoms": "Si2–O10", "group": "OH₂", "length_ang": 1.904, "bond_order": 0.41, "charge": -0.72, "hydrogen_bonds_accepted": 0, "angle_from_the_leaving_atom": 92}]}, {"point": "saddle 4", "what": "Between the two ends of its descents, H19 moves from O6 to N7, H20 moves from O8 to O6 and H29 moves from O10 to O8.", "unstable_mode_per_cm": "198i", "that_mode_mostly_changes": ["O10–H29", "O6–H20", "O8–H29"], "free_energy_at_25_C_kJ_per_mol": {"ωB97M-V": 47.4, "PBE0-D3(BJ)": 30.8, "r²SCAN-D4": 19.4, "LC-ωPBE-D3(BJ)": 41.4, "ωB97M-V in C-PCM": 56.2}, "energy_without_thermal_terms_by_ωB97M-V_kJ_per_mol": -38.7, "centre": "Si2", "centre's_charge": 1.72, "centre's_neighbours": [{"atoms": "Si2–N5", "group": "NH₂, which leaves", "length_ang": 1.758, "bond_order": 0.73, "charge": -1.01, "hydrogen_bonds_accepted": 1}, {"atoms": "Si2–N1", "group": "NH₃", "length_ang": 2.036, "bond_order": 0.4, "charge": -0.77, "hydrogen_bonds_accepted": 0, "angle_from_the_leaving_atom": 87}, {"atoms": "Si2–N3", "group": "NH₂", "length_ang": 1.725, "bond_order": 0.82, "charge": -1.04, "hydrogen_bonds_accepted": 0, "angle_from_the_leaving_atom": 121}, {"atoms": "Si2–N4", "group": "NH₂", "length_ang": 1.764, "bond_order": 0.72, "charge": -1.0, "hydrogen_bonds_accepted": 1, "angle_from_the_leaving_atom": 116}, {"atoms": "Si2–O10", "group": "OH", "length_ang": 1.805, "bond_order": 0.51, "charge": -0.83, "hydrogen_bonds_accepted": 1, "angle_from_the_leaving_atom": 93}], "other_changing_bonds": [{"atoms": "O6–H20", "length_ang": 1.416, "bond_order": 0.26}, {"atoms": "O8–H20", "length_ang": 1.073, "bond_order": 0.58}, {"atoms": "O8–H29", "length_ang": 1.104, "bond_order": 0.53}, {"atoms": "O10–H29", "length_ang": 1.352, "bond_order": 0.3}]}, {"point": "intermediate 3", "what": "an adduct", "molecules": "SiH₁₀N₄O + NH₄⁺ + 3 H₂O", "free_energy_at_25_C_kJ_per_mol": {"ωB97M-V": -1.1, "PBE0-D3(BJ)": -12.1, "r²SCAN-D4": -18.4, "LC-ωPBE-D3(BJ)": -5.8, "ωB97M-V in C-PCM": 5.5}, "energy_without_thermal_terms_by_ωB97M-V_kJ_per_mol": -95.7, "note": "It's the same molecule as intermediate 1, but for its conformer and any protons away from the centre, with a like group named as the one that leaves. So no saddle need be crossed between them.", "centre": "Si2", "centre's_charge": 1.72, "centre's_neighbours": [{"atoms": "Si2–N5", "group": "NH₂, which leaves", "length_ang": 1.726, "bond_order": 0.81, "charge": -1.04, "hydrogen_bonds_accepted": 0}, {"atoms": "Si2–N1", "group": "NH₃", "length_ang": 2.062, "bond_order": 0.38, "charge": -0.77, "hydrogen_bonds_accepted": 0, "angle_from_the_leaving_atom": 87}, {"atoms": "Si2–N3", "group": "NH₂", "length_ang": 1.763, "bond_order": 0.72, "charge": -1.01, "hydrogen_bonds_accepted": 1, "angle_from_the_leaving_atom": 123}, {"atoms": "Si2–N4", "group": "NH₂", "length_ang": 1.769, "bond_order": 0.72, "charge": -1.0, "hydrogen_bonds_accepted": 1, "angle_from_the_leaving_atom": 120}, {"atoms": "Si2–O9", "group": "OH", "length_ang": 1.771, "bond_order": 0.55, "charge": -0.86, "hydrogen_bonds_accepted": 2, "angle_from_the_leaving_atom": 95}]}, "intermediate 1", "saddle 2", "the products' complex"], "barrier_at_25_C_kJ_per_mol": {"ωB97M-V": 54.5, "PBE0-D3(BJ)": 44.6, "r²SCAN-D4": 39.8, "LC-ωPBE-D3(BJ)": 55.0, "ωB97M-V in C-PCM": 60.7}}, "net_reaction": {"about": "That bond's reaction with the neutral reagent, between separate molecules in the continuum with no explicit water, each at 1 mol/L but for water, which is pure. Against eight measured equilibria, ωB97M-V's net reactions are 28 kJ/mol (109%) too favourable for the four in which HF replaces a borate's OH, and 6 (47%) off on average for the rest.", "smiles": "N[Si](N)(N)N + O >> N + N[Si](N)(N)O", "free_energy_at_25_C_kJ_per_mol": {"ωB97M-V": -51.2, "PBE0-D3(BJ)": -48.8, "r²SCAN-D4": -53.6, "LC-ωPBE-D3(BJ)": -48.7, "CCSD(T)": -50.5, "ωB97M-V in C-PCM": -54.9}, "energy_without_thermal_terms_by_ωB97M-V_kJ_per_mol": -41.9}, "other_saddles_or_held_points": {"about": "These are the structures' own B3LYP-D4 energies, with no thermal terms, above the reactants' complex. None is on the paths above.", "list": [{"between": ["intermediate 3", "an adduct"], "is_a_saddle": true, "energy_kJ_per_mol": -9.6, "changing_bonds_ang": ["N–H 1.41", "N–H 1.22"]}, {"between": ["the products' complex", "an adduct"], "is_a_saddle": true, "energy_kJ_per_mol": -4.3, "changing_bonds_ang": ["Si–N 3.12"]}, {"between": ["intermediate 3", "an adduct"], "is_a_saddle": true, "energy_kJ_per_mol": 2.4, "changing_bonds_ang": ["N–H 1.29", "O–H 1.23"]}, {"between": ["the reactants' complex", "intermediate 3"], "is_a_saddle": true, "energy_kJ_per_mol": 52.9, "changing_bonds_ang": ["Si–O 2.39", "O–H 1.03"]}, {"between": ["intermediate 2", "an adduct"], "is_a_saddle": true, "energy_kJ_per_mol": 57.2, "changing_bonds_ang": ["N–H 1.52", "O–H 1.25", "O–H 1.08", "O–H 1.18", "O–H 1.05", "O–H 1.49"]}]}, "starts_in_the_search": 9014, "series": ["Si–NH₂, with NH₂ or OH on the centre, in which what changes is the number of OH groups on the centre", "Si–NH₂, with NH₂ or F on the centre, in which what changes is the number of F groups on the centre", "Si–NH₂, with NH₂ or NHSiH₃ on the centre, in which what changes is the number of NHSiH₃ groups on the centre", "Si(NH₂)₃ bound to N, in which what changes is the group that leaves", "Si(NH₂)₃–NH₂ with each etchant"], "structures_ang": {"the separate cluster": ["N -1.198 -1.166 0.421", "Si 0.000 -0.001 -0.001", "N 0.064 1.573 0.702", "N -0.334 0.322 -1.661", "N 1.466 -0.730 0.536", "H -1.166 -1.616 1.333", "H -2.162 -1.032 0.125", "H -0.646 2.262 0.464", "H 0.356 1.682 1.670", "H -0.529 -0.448 -2.296", "H 0.169 1.063 -2.143", "H 2.333 -0.197 0.517", "H 1.647 -1.711 0.332"], "the reactants' complex": ["N -0.931 0.805 0.744", "Si -1.250 -0.080 -0.683", "N -1.682 1.138 -1.837", "N -2.349 -1.318 -0.167", "N 0.056 -0.948 -1.428", "O 0.550 2.866 -2.013", "N 2.228 -0.310 0.419", "O -0.956 -2.806 1.795", "O 2.237 2.522 0.121", "O 1.034 -1.230 2.830", "H -0.397 1.669 0.703", "H -0.762 0.320 1.622", "H -2.416 1.792 -1.563", "H -1.856 0.833 -2.796", "H -2.628 -2.012 -0.861", "H -3.179 -1.010 0.342", "H 0.017 -1.967 -1.437", "H 0.409 -0.615 -2.325", "H -0.233 2.251 -1.989", "H 1.007 2.661 -2.842", "H 3.145 -0.721 0.219", "H 1.890 -0.631 1.353", "H 1.527 -0.612 -0.303", "H 2.291 0.732 0.393", "H -1.608 -3.086 2.455", "H -1.479 -2.299 1.114", "H 1.612 2.659 -0.636", "H 1.845 3.009 0.861", "H 0.310 -1.819 2.497", "H 1.568 -1.790 3.413"], "saddle 1": ["N -1.147 -0.961 -0.443", "Si 0.389 -1.375 0.215", "N 1.561 -0.178 0.613", "N 1.001 -2.916 -0.174", "N -0.247 -1.614 1.976", "O -1.832 1.714 0.349", "N -0.066 1.731 -2.721", "O 1.129 -0.602 -2.008", "O 0.798 2.563 0.553", "O -1.653 0.698 2.907", "H -1.246 -0.968 -1.455", "H -1.964 -1.401 -0.018", "H 2.327 -0.071 -0.049", "H 1.935 -0.200 1.562", "H 0.478 -3.533 -0.793", "H 2.004 -3.053 -0.284", "H 0.509 -1.874 2.620", "H -0.931 -2.377 2.032", "H -0.956 2.164 0.359", "H -1.123 1.308 3.442", "H 0.571 2.529 -2.652", "H -0.454 1.748 -3.667", "H -0.839 1.917 -2.078", "H -1.619 0.815 -0.004", "H 0.906 -1.261 -2.682", "H 0.687 0.259 -2.311", "H 1.064 1.606 0.547", "H 1.198 2.938 -0.246", "H -1.770 1.156 2.036", "H -0.713 -0.764 2.372"], "intermediate 1": ["N -1.156 -1.017 0.003", "Si 0.526 -1.381 0.397", "N 1.501 -0.063 1.061", "N 1.059 -3.026 0.434", "N -0.169 -1.663 2.334", "O -2.051 1.593 0.354", "N 0.645 1.595 -2.012", "O 1.126 -1.032 -1.218", "O 0.564 2.496 0.718", "O -2.177 1.988 -2.348", "H -1.374 -1.074 -0.992", "H -1.878 -1.529 0.508", "H 2.357 0.094 0.528", "H 1.765 -0.131 2.043", "H 1.053 -3.616 1.261", "H 1.713 -3.369 -0.264", "H 0.579 -1.897 2.993", "H -0.857 -2.419 2.400", "H -1.236 2.093 0.574", "H -2.682 1.255 -2.731", "H 1.275 1.936 -2.744", "H -0.347 1.699 -2.313", "H 0.774 2.144 -1.142", "H -1.719 0.650 0.285", "H 0.787 -1.623 -1.905", "H 0.849 0.585 -1.793", "H 0.898 1.569 0.936", "H 1.045 3.103 1.299", "H -2.242 1.861 -1.364", "H -0.627 -0.822 2.698"], "saddle 2": ["N -0.279 0.794 -1.120", "Si -1.441 -0.292 -0.408", "N -1.330 -0.281 1.331", "N -2.998 -0.352 -1.119", "N -2.496 2.284 0.242", "O -0.742 -1.760 -0.842", "N 1.877 -2.150 0.215", "O 3.598 -0.435 -1.287", "O 2.114 1.393 0.110", "O 1.324 -0.234 2.252", "H -0.635 1.734 -1.285", "H 0.074 0.441 -2.012", "H -1.816 0.485 1.796", "H -1.654 -1.153 1.755", "H -3.349 -1.231 -1.493", "H -3.753 0.254 -0.814", "H -3.348 2.221 0.805", "H -1.854 2.884 0.764", "H 0.952 -2.146 -0.263", "H -1.269 -2.562 -0.716", "H 1.772 -1.593 1.093", "H 2.584 -1.676 -0.387", "H -2.753 2.806 -0.600", "H 2.168 -3.109 0.424", "H 3.185 0.327 -0.809", "H 4.530 -0.426 -1.023", "H 1.218 1.197 -0.309", "H 2.229 2.353 0.053", "H 1.725 0.454 1.679", "H 0.367 -0.228 1.967"], "the products' complex": ["N -1.229 0.128 -1.346", "Si 0.032 -0.107 0.162", "N 1.274 -0.361 1.676", "N -1.182 -1.021 1.007", "N 1.655 2.898 1.998", "O -2.185 3.042 0.321", "N 0.604 -1.817 -3.275", "O 0.121 1.542 0.265", "O -0.854 -3.705 0.025", "O 1.126 -0.901 -0.778", "H -0.781 0.608 -2.133", "H -1.603 -0.752 -1.714", "H 0.961 0.065 2.555", "H 1.425 -1.357 1.868", "H -2.689 2.703 1.076", "H 1.380 2.773 2.976", "H 1.389 -2.400 -3.577", "H 1.560 3.896 1.795", "H -1.356 2.507 0.318", "H -2.164 -0.887 0.767", "H -2.035 0.706 -1.085", "H -1.107 -1.145 2.015", "H 2.654 2.684 1.947", "H -0.230 -2.409 -3.320", "H 0.898 -1.207 -1.714", "H 0.726 2.012 0.938", "H -0.124 -3.651 -0.611", "H -0.949 -2.780 0.366", "H 0.488 -1.094 -3.990", "H 2.198 0.031 1.471"], "saddle 3": ["N -1.026 -2.122 -0.376", "Si -1.182 -0.294 -0.597", "N -2.671 -0.227 -1.429", "N 0.318 0.026 -1.408", "N -1.173 0.179 1.062", "O 2.317 1.146 0.181", "N 1.508 -2.714 0.623", "O 0.807 3.424 0.357", "O 1.311 -0.136 2.475", "O -1.285 2.257 -0.977", "H -1.720 -2.496 0.282", "H -1.158 -2.641 -1.252", "H -3.042 0.664 -1.748", "H -2.907 -0.969 -2.086", "H 0.761 -0.785 -1.843", "H 0.275 0.773 -2.101", "H -1.881 -0.281 1.638", "H -1.230 1.181 1.239", "H 3.148 1.145 -0.318", "H 1.439 2.663 0.350", "H -0.051 -2.399 0.006", "H 1.636 -3.637 1.042", "H 1.667 -2.017 1.357", "H 2.252 -2.597 -0.069", "H 0.614 3.583 1.293", "H -0.570 2.729 -0.477", "H 0.427 -0.102 2.033", "H 1.884 0.301 1.812", "H -2.111 2.658 -0.669", "H 1.643 0.689 -0.402"], "intermediate 2": ["N -1.066 -2.973 -0.448", "Si -1.143 -1.000 -0.382", "N -2.531 -0.991 -1.390", "N 0.475 -0.881 -1.051", "N -1.239 -1.086 1.361", "O 2.423 -0.029 0.726", "N 1.442 4.231 -0.676", "O 0.672 2.113 0.836", "O 1.242 -1.807 2.572", "O -1.168 0.903 -0.342", "H -1.901 -3.417 -0.048", "H -0.982 -3.331 -1.406", "H -3.064 -1.822 -1.628", "H -2.994 -0.140 -1.693", "H 0.852 -1.719 -1.492", "H 0.597 -0.110 -1.710", "H -1.779 -1.856 1.757", "H -1.500 -0.232 1.851", "H 3.275 0.009 0.266", "H 1.420 1.472 0.856", "H -0.266 -3.345 0.075", "H 1.057 5.109 -0.318", "H 1.123 4.147 -1.645", "H 2.457 4.351 -0.713", "H 0.982 2.897 0.270", "H -0.388 1.424 0.159", "H 0.371 -1.567 2.162", "H 1.870 -1.261 2.059", "H -2.005 1.311 -0.070", "H 1.766 -0.396 0.061"], "saddle 4": ["N -0.850 -2.810 -0.428", "Si -1.450 -0.878 -0.200", "N -2.955 -1.305 -0.927", "N -0.050 -0.377 -1.149", "N -1.175 -1.105 1.521", "O 1.736 1.143 0.319", "N 3.485 2.445 -1.292", "O -0.288 2.411 0.979", "O 1.537 -0.882 2.308", "O -1.912 0.855 -0.002", "H -1.459 -3.472 0.063", "H -0.836 -3.104 -1.409", "H -3.607 -0.596 -1.250", "H -3.158 -2.213 -1.333", "H 0.432 -1.091 -1.693", "H -0.250 0.402 -1.777", "H -1.358 -2.028 1.914", "H -1.608 -0.411 2.129", "H 2.388 1.627 -0.292", "H 0.650 1.944 0.746", "H 0.096 -2.963 -0.063", "H 3.053 3.242 -1.768", "H 3.864 1.840 -2.025", "H 4.288 2.814 -0.776", "H -0.383 2.417 1.947", "H -2.785 0.998 0.394", "H 0.587 -0.976 2.027", "H 1.858 -0.168 1.724", "H -1.050 1.728 0.566", "H 1.199 0.512 -0.253"], "intermediate 3": ["N -0.584 -2.064 -1.612", "Si 0.615 -0.775 -0.538", "N -0.320 0.542 -1.245", "N -0.084 -1.542 0.895", "N 1.969 -1.491 -1.333", "O -2.742 -1.046 1.548", "N -2.047 1.585 0.757", "O 2.640 2.589 -0.850", "O 1.577 0.392 0.384", "O 0.370 2.023 2.223", "H -0.495 -1.932 -2.624", "H -0.367 -3.049 -1.430", "H -0.829 0.360 -2.108", "H 0.211 1.403 -1.374", "H 0.400 -1.317 1.764", "H -0.179 -2.557 0.854", "H 2.901 -1.096 -1.255", "H 1.919 -2.210 -2.048", "H -2.829 -1.270 2.486", "H -1.781 -1.234 1.322", "H -1.338 1.947 1.425", "H -1.505 1.229 -0.086", "H -2.714 2.317 0.498", "H -2.529 0.766 1.177", "H 3.095 2.275 -1.645", "H 2.279 1.771 -0.428", "H -1.575 -1.940 -1.385", "H 2.293 -0.012 0.896", "H 0.815 2.881 2.175", "H 0.833 1.454 1.556"]}, "run_times": ["search by a learned potential (OrbMol-v2) plus a model of solvation (30 atoms): 810 s on 32 vCPUs (Intel Xeon).", "convergence of saddles, with the descents to their ends, by B3LYP-D4 in C-PCM water, in PySCF, 9 runs (30 atoms): 400 to 866 s each on 8 vCPUs (AMD EPYC).", "relaxation of the lowest candidates by B3LYP-D4 in C-PCM water, in PySCF, 8 runs (30 atoms): 57 to 585 s each on 8 vCPUs (AMD EPYC, Intel Xeon).", "vibrations by B3LYP-D4 in C-PCM water, in PySCF, 9 runs (30 atoms): 830 to 1,423 s each on 16 vCPUs (AMD EPYC, Intel Xeon).", "def2-TZVPD single points in PySCF, in four functionals in SMD water, and in ωB97M-V also in C-PCM and a vacuum, 16 runs (3 to 30 atoms): 14 to 1,423 s each on 4 vCPUs (AMD EPYC, Intel Xeon).", "search by a learned potential (OrbMol-v2) plus a model of solvation, 3 runs (12 to 17 atoms): 99 to 461 s each on 16 vCPUs (AMD EPYC, Intel Xeon).", "relaxation of the lowest candidates by B3LYP-D4 in C-PCM water, in PySCF, 5 runs (3 to 17 atoms): 17 to 159 s each on 4 vCPUs (AMD EPYC, Intel Xeon).", "vibrations by B3LYP-D4 in C-PCM water, in PySCF, 5 runs (3 to 17 atoms): 7 to 412 s each on 4 vCPUs (AMD EPYC).", "search by a learned potential (OrbMol-v2) plus a model of solvation, 2 runs (3 to 4 atoms): 10 to 14 s each on 4 vCPUs (AMD EPYC)."]}